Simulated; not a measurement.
{"formula": "Ba3Pd2Au3", "space_group": "Cmcm", "property": "plasma frequency and Fermi velocity", "method": {"name": "r²SCAN", "program": "The DFT code and BoltzTraP2 26.3.1", "known_error": "In our tests on 28 metals, its plasma frequencies missed the measured ones by 13% in the median and were mostly too high, most of all in the magnets Fe and FeSn, at 1.7 and 2.6 times the measured."}, "notes": ["BoltzTraP2 interpolated the bands from 4014 irreducible k-points. The sums over the Fermi surface are at 300 K, without spin–orbit coupling. The plasma frequency is Drude's, unscreened. All electrons are taken to have one mean free path λ, which isn't calculated. Correlations that make electrons heavier are left out."], "structure": {"cell": {"a": 4.603, "b": 11.788, "c": 17.104}, "sites": [["Ba", "4c", 0, 0.0956, 0.25], ["Ba", "8f", 0, 0.3709, 0.0877], ["Pd", "8f", 0, 0.3311, 0.6201], ["Au", "4c", 0, 0.8086, 0.25], ["Au", "8f", 0, 0.0854, 0.056]], "relaxed_in": "r²SCAN", "starting_structure": "a calculated one from the Alexandria database"}, "values": {"plasma_frequency_eV": 2.43, "rms_fermi_velocity_1e5_m_per_s": 4.64, "resistivity_times_mean_free_path_1e-16_ohm_m2": 42.0, "lowest_plasma_frequency_eV": 1.93, "highest_plasma_frequency_eV": 2.74, "resistivity_times_mean_free_path_along_best_axis_1e-16_ohm_m2": 33.3, "resistivity_times_mean_free_path_along_worst_axis_1e-16_ohm_m2": 67.2}, "ground_state": {"method": "r²SCAN", "program": "dft", "energy_above_hull_meV_per_atom": 17, "magnetic_order": "none"}, "notes_on_the_results": {"notes": ["The plasma frequency is 2.74 eV along c, 2.55 along a and 1.93 along b, with a root mean square of 2.43. On their own k-mesh, these sums have 0.30 states per eV and atom at the Fermi level.", "The resistivity times λ is 33.3 × 10⁻¹⁶ Ω m² along a, 37.7 along c and 67.2 along b, with a harmonic mean of 42.0."]}, "run_times": {"this_property": ["r²SCAN single point with band energies, 18 runs (16 atoms, 120 k-points): from 17 s (bands at 42 k-points) to 83 s (bands at 320 k-points) on 16 vCPUs, summing to 18 min.", "BoltzTraP2, band interpolation and Boltzmann transport, 5 runs (16 atoms, 6 bands): from 2 s (96 irreducible k-points) to 12 s (1,455 irreducible k-points) on 4 vCPUs (AMD EPYC), summing to 23 s.", "BoltzTraP2, band interpolation and Boltzmann transport (16 atoms, 6 bands, 4,014 irreducible k-points): 55 s on 32 vCPUs (Intel Xeon).", "Together these used 5.3 vCPU-hours."]}}